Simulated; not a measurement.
{"formula": "Ba3SrCa3", "space_group": "P6/mmm", "property": "plasma frequency and Fermi velocity", "method": {"name": "r²SCAN", "program": "The DFT code and BoltzTraP2 26.3.1", "known_error": "In our tests on 28 metals, its plasma frequencies missed the measured ones by 13% in the median and were mostly too high, most of all in the magnets Fe and FeSn, at 1.7 and 2.6 times the measured."}, "notes": ["BoltzTraP2 interpolated the bands from 165 irreducible k-points. The sums over the Fermi surface are at 300 K, without spin–orbit coupling. The plasma frequency is Drude's, unscreened. All electrons are taken to have one mean free path λ, which isn't calculated. Correlations that make electrons heavier are left out.", "These are the figures of the magnetic order that is given, and can change much with that order."], "caution": "The crystal's structure or ground state is in some doubt; see the notes after the results.", "structure": {"cell": {"a": 7.652, "c": 15.611}, "sites": [["Ba", "2c", "1/3", "2/3", 0], ["Ba", "2d", "1/3", "2/3", 0.5], ["Ba", "2e", 0, 0, 0.1237], ["Sr", "2e", 0, 0, 0.3774], ["Ca", "6i", 0.5, 0, 0.2544]], "relaxed_in": "r²SCAN", "starting_structure": "a calculated one from the Alexandria database"}, "values": {"plasma_frequency_eV": 1.05, "rms_fermi_velocity_1e5_m_per_s": 1.71, "resistivity_times_mean_free_path_1e-16_ohm_m2": 87.2, "lowest_plasma_frequency_eV": 0.91, "highest_plasma_frequency_eV": 1.28, "resistivity_times_mean_free_path_along_best_axis_1e-16_ohm_m2": 62.6, "resistivity_times_mean_free_path_along_worst_axis_1e-16_ohm_m2": 109}, "ground_state": {"method": "r²SCAN", "program": "dft", "energy_above_hull_meV_per_atom": 20, "magnetic_order": "ferrimagnetic", "kind_of_order_is_decided_in_this_method": false}, "notes_on_the_results": {"notes": ["The plasma frequency is 0.91 eV in the ab plane and 1.28 along c, with a root mean square of 1.05.", "The resistivity times λ is 109 × 10⁻¹⁶ Ω m² in the ab plane and 62.6 along c, with a harmonic mean of 87.2.", "The mean plasma frequency is 0.72 eV for the majority spin and 0.77 eV for the minority spin, which add in squares. In these sums the two spins have 0.42 and 0.39 states per eV and atom, with root-mean-square velocities of 1.62 and 1.81 × 10⁵ m/s. With one relaxation time, the current's spin polarisation is 7%, in favour of the minority spin.", "The remaining notes are on the crystal's structure and ground state.", "DFT often gives a metal weak moments that the real one lacks, so this one's may not be real."]}, "run_times": {"this_property": ["r²SCAN single point with band energies, 7 runs (14 atoms, 196 k-points, spin-polarised): from 1.8 min (bands at 14 k-points) to 6.3 min (bands at 320 k-points) on 16 vCPUs (AMD EPYC), summing to 24 min.", "BoltzTraP2, band interpolation and Boltzmann transport, 4 runs (14 atoms, 25 bands): from 2 s (14 irreducible k-points) to 4 s (165 irreducible k-points) on 4 vCPUs (AMD EPYC), summing to 12 s.", "Together these used 6.4 vCPU-hours."]}}